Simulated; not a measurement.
{"formula": "Mg3Pt4Ga4", "space_group": "Immm", "property": "plasma frequency and Fermi velocity", "method": {"name": "r²SCAN", "program": "The DFT code and BoltzTraP2 26.3.1", "known_error": "In our tests on 28 metals, its plasma frequencies missed the measured ones by 13% in the median and were mostly too high, most of all in the magnets Fe and FeSn, at 1.7 and 2.6 times the measured."}, "notes": ["BoltzTraP2 interpolated the bands from 1258 irreducible k-points. The sums over the Fermi surface are at 300 K, without spin–orbit coupling. The plasma frequency is Drude's, unscreened. All electrons are taken to have one mean free path λ, which isn't calculated. Correlations that make electrons heavier are left out."], "structure": {"cell": {"a": 3.192, "b": 8.098, "c": 14.269}, "sites": [["Mg", "2a", 0, 0, 0], ["Mg", "4j", 0.5, 0, 0.3983], ["Pt", "4h", 0, 0.2182, 0.5], ["Pt", "4i", 0, 0, 0.2418], ["Ga", "8l", 0, 0.2921, 0.3305]], "relaxed_in": "r²SCAN", "starting_structure": "a calculated one from the Alexandria database"}, "values": {"plasma_frequency_eV": 4.7, "rms_fermi_velocity_1e5_m_per_s": 6.39, "resistivity_times_mean_free_path_1e-16_ohm_m2": 15.2, "lowest_plasma_frequency_eV": 4.68, "highest_plasma_frequency_eV": 4.72, "resistivity_times_mean_free_path_along_best_axis_1e-16_ohm_m2": 13.7, "resistivity_times_mean_free_path_along_worst_axis_1e-16_ohm_m2": 16.5}, "ground_state": {"method": "r²SCAN", "program": "dft", "energy_above_hull_meV_per_atom": 70, "magnetic_order": "none"}, "notes_on_the_results": {"notes": ["The plasma frequency is 4.72 eV along a, 4.71 along b and 4.68 along c, with a root mean square of 4.70. On their own k-mesh, these sums have 0.35 states per eV and atom at the Fermi level.", "The resistivity times λ is 13.7 × 10⁻¹⁶ Ω m² along a, 15.7 along b and 16.5 along c, with a harmonic mean of 15.2."]}, "run_times": {"this_property": ["r²SCAN single point with band energies, 7 runs (11 atoms, 288 k-points): from 10 s (bands at 96 k-points) to 36 s (bands at 1,258 k-points) on 16 vCPUs (AMD EPYC), summing to 2.3 min.", "BoltzTraP2, band interpolation and Boltzmann transport, 4 runs (11 atoms): from 8 s (6 bands, 181 irreducible k-points) to 26 s (7 bands, 1,258 irreducible k-points) on 4 vCPUs (AMD EPYC), summing to 59 s.", "Together these used 40 vCPU-minutes."]}}